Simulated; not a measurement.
{"formula": "Ca3Zn", "space_group": "Cmcm", "property": "phonon-limited electrical resistivity", "method": {"name": "An attempt at harmonic phonons and their coupling to each spin's electrons by linear response in PBEsol, without spin–orbit coupling", "program": "dft", "known_error": "It leaves out magnons and disorder of the spins, and in our tests it gave 0.24 to 0.79 times the measured resistivities of seven magnets that are ordered at 300 K, and Fe's current a polarisation of 21%, against 77% measured in a film (arXiv:2412.20531)."}, "notes": ["It's in PBEsol since we don't run r²SCAN's linear response on magnets."], "caution": "The crystal's structure or ground state is in some doubt; see the notes after the results.", "structure": {"cell": {"a": 4.094, "b": 13.228, "c": 10.137}, "sites": [["Ca", "4c", 0, 0.0719, 0.25], ["Ca", "8f", 0, 0.3558, 0.0632], ["Zn", "4c", 0, 0.7459, 0.25]], "relaxed_in": "r²SCAN", "starting_structure": "a calculated one from the Materials Project"}, "values": {"resistivity_300K_microohm_cm": null}, "ground_state": {"method": "r²SCAN", "program": "dft", "energy_above_hull_meV_per_atom": 1, "magnetic_order": "ferromagnetic", "kind_of_order_is_decided_in_this_method": false}, "notes_on_the_results": {"notes": ["No value is given. PBEsol loses its moments, so the response would be of another state than the ground state's. Either state may be the real one.", "The remaining notes are on the crystal's structure and ground state.", "The magnetic order is undecided, since a rougher run with opposed spins, which are slight within the atomic spheres, ended near or below parallel spins and wasn't followed up. DFT often gives a metal weak moments that the real one lacks, so this one's may not be real."]}, "run_times": {"this_property": ["PBEsol single point, 3 runs (8 atoms): from 10 s (48 k-points, spin-polarised) to 37 s (384 k-points, spin-polarised) on 4 vCPUs (AMD EPYC), summing to 66 s.", "PBEsol relaxation (8 atoms, 144 k-points, 6 steps): 20 s on 4 vCPUs (AMD EPYC).", "Together these used 5.7 vCPU-minutes."]}}